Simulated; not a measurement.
{"material": "amorphous Al₅₃Y₃₉Si₈ oxide", "family": "amorphous high-κ oxides", "design": {"base": "Al", "second": "Y", "second_percent": 39, "third": "Si", "third_percent": 8, "fourth": null, "fourth_percent": 0, "nitrogen": 0}, "nominal_atomic_percent": {"Al": 20.87, "O": 60.63, "Si": 3.15, "Y": 15.35}, "method": "One cell of this glass, which learned potentials quenched from the melt and DFT then relaxed. One cell's values scatter about the glass's. Springs kept the hot anions from pairing. So fast a quench leaves more disorder than a real glass has, and the composition may really crystallise or unmix. VASP then calculated the cells in r²SCAN+rVV10 at one k-point, without spin. A cell counts as relaxed if no force is over 0.15 eV/Å. A learned potential proposes how the ions follow a strain or a field, and directions in which it slides are pinned. That can leave one cell's modulus a fifth too high. The moduli are Voigt's averages, an upper bound. Neighbours are counted within 1.32 times the cation's usual distance to its three nearest anions, and their means are over the cations. The mean bond length averages each kind of bond's median. The formation energy is from the elements' crystals and molecules, whose runs had their own cutoff and k-meshes, with no correction. The electrons' responses are plain r²SCAN's. The spectrum is of independent electrons on a finer mesh, with the empty bands raised by HSE06's shift. Tauc's line is fitted where α is 30,000 to 200,000 per cm, and no gap is given where it ends well below the cells' lowest transitions. The index is at 633 nm, from ε∞ in a finite field, with that spectrum's dispersion.", "check_against_measurements": {"summary": "Against measurements on dense films and bulk glasses of oxides and oxynitrides, this method's mean error, and its root-mean-square error in a change, were: density 1% low and 5% (45 cases); Young's modulus 18% low and 21% (29 cases); index 1% high and 3% (34 cases); dielectric constant κ 3% low and 37% (76 cases); Tauc gap 13% low and 23% (31 cases, and 1 with no value). Over amorphous materials of all sorts, they were 1% high and 2% for 50 bond lengths, and 1% high and 13% for 53 coordination numbers. No formation energy or thermal conductivity was compared.", "properties": {"density": {"bar": "met", "least_change_taken_as_resolved": "12%"}, "Young's modulus": {"bar": "missed, with an error in a change of 21% (23% among films), against a bar of 11% and 64% for predicting no change", "least_change_taken_as_resolved": "26%"}, "refractive index": {"bar": "missed, with an error in a change of 4.1% among films, against a bar of 3.5% and 19% for predicting no change", "least_change_taken_as_resolved": "7%"}, "dielectric constant κ": {"bar": "missed, with an error in a change of 37% (45% among films), against a bar of 15% and 90% for predicting no change", "least_change_taken_as_resolved": "57%"}, "Tauc gap": {"bar": "missed, with an error in a change of 23%, against a bar of 9% and 39% for predicting no change", "least_change_taken_as_resolved": "26%"}, "mean bond length": {"bar": "missed, with an error in a change of 2.7% among films, against a bar of 2% and 22% for predicting no change", "least_change_taken_as_resolved": "4%"}, "mean coordination number": {"bar": "missed, with an error in a change of 13% (15% among films), against a bar of 10% and 69% for predicting no change", "least_change_taken_as_resolved": "17%"}}}, "atoms_in_the_cell": {"Al": 21, "O": 60, "Si": 3, "Y": 15}, "density_g_per_cm3": 3.895, "youngs_modulus_gpa": 113.507, "mean_coordination": 5.231, "mean_bond_length_angstrom": 2.03, "formation_energy_ev_per_atom": -3.452, "bulk_modulus_gpa": 90.579, "shear_modulus_gpa": 43.956, "failures": [], "structure_from_the_learned_potential": {"cubic_cell_side_angstrom": 10.812, "positions_angstrom": {"Al": [[7.983, 3.302, 8.376], [10.396, 7.29, 6.587], [10.326, 2.378, 6.895], [0.903, 7.182, 3.44], [1.589, 9.928, 1.636], [4.713, 9.711, 2.035], [2.97, 0.167, 4.204], [4.962, 7.363, 8.037], [7.765, 10.805, 3.43], [8.745, 6.293, 4.21], [5.396, 7.128, 0.446], [0.44, 10.69, 7.763], [1.421, 2.421, 1.79], [4.121, 2.906, 3.86], [4.683, 0.878, 10.141], [0.978, 2.627, 4.446], [8.4, 0.698, 6.13], [0.088, 4.853, 8.345], [6.265, 7.94, 3.203], [3.271, 8.987, 10.275], [3.942, 7.861, 4.747]], "O": [[6.179, 0.278, 9.483], [8.693, 3.851, 1.389], [0.623, 5.753, 9.726], [4.782, 0.526, 7.294], [4.505, 5.628, 0.701], [7.755, 4.837, 4.305], [2.532, 6.75, 4.275], [6.2, 2.87, 0.502], [5.045, 0.653, 1.116], [1.5, 6.161, 1.999], [6.256, 9.827, 3.023], [9.514, 9.317, 10.788], [3.828, 7.315, 6.535], [0.608, 3.159, 8.055], [9.346, 6.682, 0.081], [5.581, 9.016, 7.72], [0.254, 7.973, 5.085], [0.981, 9.045, 7.738], [9.137, 4.67, 8.255], [5.616, 2.571, 3.016], [1.985, 0.786, 7.482], [0.998, 0.759, 1.163], [10.063, 6.341, 3.044], [3.878, 4.523, 7.602], [0.614, 5.918, 7.021], [3.274, 9.508, 5.099], [6.743, 7.419, 1.526], [8.43, 2.396, 9.967], [9.256, 10.303, 2.556], [7.23, 4.615, 10.006], [3.449, 7.966, 8.915], [7.958, 7.784, 3.723], [4.435, 8.004, 2.904], [6.481, 6.595, 7.284], [0.183, 3.029, 2.872], [3.117, 10.389, 2.505], [3.95, 1.466, 4.832], [10.3, 2.997, 5.283], [5.747, 7.433, 4.857], [0.727, 8.842, 2.714], [7.58, 1.227, 1.944], [1.166, 3.286, 0.306], [5.767, 6.809, 9.577], [9.425, 7.838, 8.018], [4.647, 8.778, 0.504], [2.192, 3.372, 5.448], [8.472, 9.988, 5.023], [1.326, 0.856, 4.193], [7.435, 10.532, 7.207], [10.275, 0.526, 6.439], [3.293, 10.671, 9.781], [8.895, 6.665, 5.883], [2.855, 3.092, 2.626], [10.726, 0.536, 9.283], [4.437, 4.536, 4.522], [1.728, 8.896, 0.233], [6.383, 3.648, 7.702], [7.867, 1.431, 4.574], [3.934, 2.381, 9.53], [8.616, 2.168, 7.205]], "Si": [[7.728, 3.451, 0.182], [6.03, 10.574, 7.971], [6.067, 1.787, 1.725]], "Y": [[8.935, 8.082, 1.682], [9.466, 0.517, 0.342], [2.568, 5.469, 6.16], [8.009, 6.458, 9.067], [3.177, 9.567, 7.323], [8.764, 3.099, 3.556], [1.674, 1.76, 9.659], [0.146, 7.977, 9.679], [6.165, 4.991, 5.897], [5.003, 4.376, 9.526], [7.404, 8.337, 6.117], [3.412, 5.502, 2.531], [10.739, 5.101, 0.936], [10.577, 9.99, 4.381], [3.566, 2.307, 6.953]]}}, "structure_relaxed_by_dft": {"cubic_cell_side_angstrom": 10.788, "positions_angstrom": {"Al": [[7.868, 3.309, 8.333], [10.257, 7.078, 6.463], [10.263, 2.424, 6.874], [0.891, 7.149, 3.41], [1.572, 9.908, 1.639], [4.699, 9.701, 2.067], [2.969, 0.146, 4.231], [4.972, 7.332, 8.033], [7.728, 0.031, 3.443], [8.703, 6.244, 4.083], [5.39, 7.147, 0.473], [0.508, 10.741, 7.716], [1.421, 2.43, 1.755], [3.95, 2.952, 3.986], [4.697, 0.841, 10.178], [0.974, 2.589, 4.427], [8.381, 0.7, 6.145], [0.087, 4.824, 8.316], [6.29, 7.943, 3.215], [3.248, 8.962, 10.269], [3.952, 7.821, 4.76]], "O": [[6.188, 0.168, 9.571], [8.718, 3.831, 1.294], [0.631, 5.786, 9.649], [4.879, 0.511, 7.34], [4.487, 5.652, 0.71], [7.693, 4.809, 4.067], [2.501, 6.754, 4.283], [6.145, 2.928, 0.577], [5.007, 0.681, 1.185], [1.532, 6.164, 1.976], [6.241, 9.817, 3.043], [9.479, 9.333, 10.697], [3.853, 7.261, 6.533], [0.606, 3.147, 8.022], [9.337, 6.705, 0.043], [5.639, 8.962, 7.702], [0.133, 7.874, 5.031], [1.041, 9.101, 7.747], [9.106, 4.637, 8.239], [5.462, 2.645, 3.085], [2.069, 0.835, 7.45], [1.027, 0.764, 1.143], [10.049, 6.288, 2.963], [3.703, 4.483, 7.74], [0.582, 5.819, 6.932], [3.286, 9.463, 5.12], [6.753, 7.43, 1.529], [8.311, 2.32, 9.91], [9.22, 10.341, 2.544], [7.179, 4.532, 9.885], [3.475, 7.953, 8.908], [7.999, 7.801, 3.7], [4.451, 7.967, 2.926], [6.478, 6.55, 7.304], [0.171, 2.958, 2.85], [3.088, 10.328, 2.536], [3.973, 1.417, 4.86], [10.303, 3.053, 5.267], [5.786, 7.412, 4.867], [0.673, 8.816, 2.695], [7.501, 1.321, 2.036], [1.146, 3.297, 0.273], [5.778, 6.811, 9.59], [9.365, 7.784, 7.86], [4.619, 8.777, 0.536], [2.317, 3.333, 5.278], [8.428, 9.974, 5.034], [1.317, 0.814, 4.221], [7.524, 10.486, 7.298], [10.262, 0.572, 6.423], [3.293, 10.643, 9.778], [8.75, 6.437, 5.803], [2.827, 3.119, 2.598], [10.744, 0.575, 9.244], [4.429, 4.594, 4.608], [1.697, 8.868, 0.232], [6.265, 3.602, 7.585], [7.852, 1.45, 4.601], [3.992, 2.346, 9.54], [8.561, 2.195, 7.173]], "Si": [[7.676, 3.411, 0.158], [6.101, 10.503, 8.032], [5.971, 1.862, 1.822]], "Y": [[8.949, 8.124, 1.649], [9.463, 0.561, 0.29], [2.595, 5.425, 6.159], [7.983, 6.434, 9.071], [3.216, 9.567, 7.333], [8.753, 3.059, 3.471], [1.724, 1.788, 9.614], [0.141, 8.016, 9.568], [6.277, 5.035, 5.788], [4.91, 4.396, 9.571], [7.438, 8.302, 6.163], [3.433, 5.509, 2.55], [10.737, 5.128, 0.891], [10.525, 9.945, 4.388], [3.75, 2.317, 6.99]]}}, "run_times": ["melt and quench on the learned potential PET-MAD-S 1.6 (with VASP's single points, to correct its pressure), 6 runs (99 to 102 atoms): 4,190 to 6,581 s each on 4 vCPUs (AMD EPYC).", "r²SCAN+rVV10 relaxation in VASP, 6 runs (99 to 102 atoms): 273 to 802 s each on 16 vCPUs (AMD EPYC, Intel Xeon).", "r²SCAN response to a field in VASP, 4 runs (99 atoms): 896 to 1,174 s each on 16 vCPUs (AMD EPYC, Intel Xeon).", "r²SCAN+rVV10 force constants in VASP, 4 runs (99 atoms): 344 to 936 s each on 16 vCPUs (AMD EPYC, Intel Xeon).", "r²SCAN+rVV10 elastic constants in VASP, 6 runs (99 to 102 atoms): 558 to 1,536 s each on 16 vCPUs (AMD EPYC).", "HSE06 levels in VASP, 4 runs (99 atoms): 127 to 253 s each on 16 vCPUs (AMD EPYC).", "r²SCAN optical spectrum in VASP, 4 runs (99 atoms): 416 to 869 s each on 16 vCPUs (AMD EPYC, Intel Xeon)."]}